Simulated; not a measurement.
{"formula": "ZrNiGa2", "space_group": "I4mm", "property": "surface energy and work function", "of": {"face": "(1 0 0)", "termination": "ZrNi, with 2 Zr at 0.15 Å beneath it as cut"}, "method": {"name": "r²SCAN on a slab", "program": "dft", "known_error": "In our r²SCAN tests, work functions were 0.2 eV too low on average and up to 0.7 (37 faces of 16 crystals), and five elements' mean surface energies within 21% of measurement; compounds' are untested."}, "notes": ["The slab has no spin, so any moment that Ni would take up at the face is left out.", "The surface stress is rough: in our test on one face of a metal, it went from 0.8 to 1.9 N/m with the mesh and the thickness.", "The cut breaks 18.1 Zr–Ga (2.81 to 3.11 Å), 10.1 Ga–Ga (2.79 to 3.15 Å), 10.1 Ni–Ga (2.42 to 2.53 Å), 10.1 Zr–Ni (2.69 to 2.99 Å) and 6.0 Zr–Zr (3.55 to 3.65 Å) bonds per nm², for the two new faces together.", "The slab is bare and stoichiometric. A learned potential (PET-OMat) chose its cut and starting positions, from which r²SCAN relaxed it. A reconstruction may have been missed, and no other thickness was tried.", "The remaining notes are on the crystal's structure and ground state.", "A real form can lie above another if it is made at high pressure or temperature. DFT can also misrank two forms, as r²SCAN puts rutile above anatase, and hcp Co above bcc."], "caution": "The crystal's structure or ground state is in some doubt; see the notes after the results.", "values": {"surface_energy_J_per_m2": 1.69, "work_function_eV": 3.96, "tensile_surface_stress_averaged_over_directions_N_per_m": 1.8, "outer_atoms_move_out_from_slab_middle_A": {"Zr": -0.29, "Ni": -0.17}}, "structure": {"cell": {"a": 12.297, "c": 8.072}, "sites": [["Zr", "2a", 0, 0, 0], ["Zr", "2a", 0, 0, 0.438], ["Zr", "8c", 0.2033, 0.2033, 0.569], ["Zr", "8d", 0.2864, 0, 0.0604], ["Ni", "4b", 0, 0.5, 0.3314], ["Ni", "8c", 0.1626, 0.1626, 0.9039], ["Ni", "8d", 0.2175, 0, 0.4162], ["Ga", "8c", 0.1343, 0.1343, 0.2215], ["Ga", "8d", 0.1586, 0, 0.728], ["Ga", "8d", 0.3824, 0, 0.5799], ["Ga", "16e", 0.1407, 0.3522, 0.3171]], "relaxed_in": "r²SCAN", "starting_structure": "a calculated one from the Materials Project", "slab": {"atoms": 80, "thickness_A": 12.3, "surface_cell": {"a": 8.07, "b": 12.3, "gamma": 90.0}}}, "ground_state": {"method": "r²SCAN", "program": "dft", "energy_above_hull_meV_per_atom": 13, "magnetic_order": "none"}, "notes_on_the_results": {"notes": ["The remaining notes are on the crystal's structure and ground state.", "The crystal lies 13 meV per atom above another structure of this formula, one from Alexandria in space group Cmcm."]}, "run_times": {"this_property": ["The learned potential PET-OMat, first guess at the structure, which DFT may not use (40 atoms): 10 s on 4 vCPUs (Intel Xeon).", "The learned potential PET-OMat, screening and relaxations of candidate slabs, 4 runs: from 68 s (at most 112 atoms, 1 face) to 2.4 min (at most 112 atoms, 3 faces) on 16 vCPUs (AMD EPYC), summing to 7.5 min.", "r²SCAN relaxation in a fixed cell, 5 runs (80 atoms, cell with vacuum): from 3.0 min (15 k-points, 6 steps) to 7.1 min (20 k-points, 8 steps) on 16 vCPUs (Intel Xeon), summing to 22 min.", "r²SCAN single point, 8 runs: from 73 s (80 atoms, 35 k-points, cell with vacuum) to 8.5 min (80 atoms, 42 k-points, cell with vacuum) on 16 vCPUs, summing to 40 min.", "Together these used 18 vCPU-hours.", "These runs were for 5 cuts of its faces together."]}}